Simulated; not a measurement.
{"formula": "C3H6N8", "space_group": "P-1", "property": "Bader charges", "method": {"name": "r²SCAN+rVV10, with Bader's analysis of the density", "program": "our DFT code", "known_error": "In our tests on over 100 crystals, our DFT code's and VASP's mean charges of an element differed by 0.01 e in the median, and by about 0.3 e at most, in perchlorates, where our DFT code's match a calculation with all the electrons."}, "notes": ["Sites are numbered by element in the order of the structure's list, and are given only where an element's atoms differ by 0.05 e or more.", "A Bader charge is not an oxidation state: in a salt it's usually smaller, and in an alloy it also counts how the atoms share the space.", "Our own script averages the atoms' charges, and gives any maximum of the density on a bond between two like atoms of a non-metal or metalloid to those atoms.", "The remaining notes are on the crystal's structure and ground state.", "In a crystal of molecules, the gap in r²SCAN+rVV10 was typically 35 to 45% narrower than by G₀W₀ in our tests."], "structure": {"cell": {"a": 6.129, "b": 6.952, "c": 7.858, "alpha": 78.02, "beta": 68.63, "gamma": 63.84}, "sites": [["C", "2i", 0.0259, 0.1654, 0.2531], ["C", "2i", 0.2319, 0.2941, 0.7869], ["C", "2i", 0.3226, 0.247, 0.0433], ["H", "2i", 0.1736, 0.292, 0.5467], ["H", "2i", 0.2051, 0.953, 0.5414], ["H", "2i", 0.2391, 0.746, 0.1954], ["H", "2i", 0.2849, 0.8753, 0.7415], ["H", "2i", 0.4296, 0.3466, 0.5293], ["H", "2i", 0.4308, 0.4934, 0.2126], ["N", "2i", 0.0446, 0.2464, 0.9117], ["N", "2i", 0.109, 0.2171, 0.0704], ["N", "2i", 0.1909, 0.159, 0.3287], ["N", "2i", 0.1957, 0.8598, 0.6613], ["N", "2i", 0.2607, 0.3388, 0.6088], ["N", "2i", 0.3864, 0.2123, 0.1918], ["N", "2i", 0.3909, 0.6454, 0.2401], ["N", "2i", 0.4012, 0.3025, 0.8607]], "relaxed_in": "r²SCAN+rVV10", "starting_structure": "a measured one from the Crystallography Open Database"}, "values": {"mean_charges_e": {"C": 1.61, "H": 0.47, "N": -0.96}, "charges_of_unlike_sites_e": {"C1": 1.6, "C2": 1.65, "C3": 1.59, "H1": 0.5, "H2": 0.49, "H3": 0.44, "H4": 0.48, "H5": 0.48, "H6": 0.43, "N1": -0.75, "N2": -1.0, "N3": -0.8, "N4": -1.31, "N5": -1.3, "N6": -0.84, "N7": -0.7, "N8": -0.95}, "mean_basin_volumes_Å3": {"C": 4.8, "H": 2.9, "N": 13.5}}, "ground_state": {"method": "r²SCAN+rVV10", "program": "our DFT code", "energy_above_hull_meV_per_atom": 246, "magnetic_order": "none"}, "run_times": {"this_property": ["Our DFT code, r²SCAN+rVV10 single point with Bader charges (34 atoms, 144 k-points): 16 s on 16 vCPUs (AMD EPYC)."]}}